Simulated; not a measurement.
{"formula": "CrSO4·5H2O", "space_group": "P-1", "property": "effective masses", "method": {"name": "r²SCAN+U+rVV10 without spin–orbit coupling or phonons, as the bare bands' conductivity masses, averaged over each edge's carriers at 300 K", "program": "The DFT code and BoltzTraP2 26.3.1"}, "notes": ["A carrier's mass is the harmonic mean over directions.", "The distance to the next band is the least at one k-point, among the states within 0.1 eV of the edge.", "A density-of-states mass is that of one band with both spins which would hold as many carriers.", "The moments are held in their order, which a real crystal may have lost at 300 K. Another order, even of nearly the same energy, can halve or double a heavy mass.", "Values are capped at 50 mₑ. A heavier mass is only rough, and the interpolation's noise can make it far too light.", "These masses can depend strongly on the U, and with the same U two codes differed by a quarter in one of our tests. Real carriers in such a crystal may hop as small polarons, which are left out.", "Coordinates of k are in the reciprocal axes of the conventional cell.", "The remaining notes are on the crystal's structure and ground state.", "In our tests on oxides, the gap in r²SCAN with a U missed measured ones by 0.5 eV on average, and was about as often too wide as too narrow.", "r²SCAN+U+rVV10 can choose the wrong magnetic order, or give one to a crystal that really has none."], "caution": "Some of these results are doubtful; see the notes after them.", "structure": {"cell": {"a": 6.025, "b": 6.084, "c": 10.613, "alpha": 77.09, "beta": 82.73, "gamma": 72.21}, "sites": [["Cr", "1a", 0, 0, 0], ["Cr", "1g", 0, 0.5, 0.5], ["H", "2i", 0.0968, 0.1746, 0.7076], ["H", "2i", 0.117, 0.3173, 0.1008], ["H", "2i", 0.1608, 0.6291, 0.8777], ["H", "2i", 0.2285, 0.7966, 0.5145], ["H", "2i", 0.2484, 0.6147, 0.6481], ["H", "2i", 0.2905, 0.9039, 0.3051], ["H", "2i", 0.3264, 0.1016, 0.3668], ["H", "2i", 0.3419, 0.1599, 0.6286], ["H", "2i", 0.3528, 0.1791, 0.8707], ["H", "2i", 0.4368, 0.895, 0.8898], ["S", "2i", 0.3777, 0.5123, 0.2152], ["O", "2i", 0.0175, 0.7351, 0.9102], ["O", "2i", 0.146, 0.6983, 0.5776], ["O", "2i", 0.1713, 0.1988, 0.621], ["O", "2i", 0.2048, 0.7479, 0.1895], ["O", "2i", 0.305, 0.0342, 0.9], ["O", "2i", 0.3371, 0.3909, 0.3494], ["O", "2i", 0.3641, 0.3702, 0.1216], ["O", "2i", 0.3631, 0.9302, 0.3754], ["O", "2i", 0.3834, 0.4547, 0.7989]], "relaxed_in": "r²SCAN+U+rVV10 (U = 1 eV on Cr)", "starting_structure": "a calculated one from the Materials Project"}, "values": {"electron_mass_mₑ": "over 50", "electron_masses_by_direction_mₑ": {"at 8° from [110]": 27, "at 9° from [1−10]": "over 50", "at 2° from the normal to the ab plane": "over 50"}, "electron_density_of_states_mass_mₑ": 12, "effective_density_of_conduction_states_at_300_K_per_cm3": 1.1e+21, "conduction_bottom_at": "zone-boundary point k = (0, 0.5, 0.5)", "distance_to_the_next_conduction_band_of_its_spin_eV": 0.07, "distance_to_the_conduction_bottom_of_the_other_spin_eV": 0.33, "hole_mass_mₑ": "over 50", "hole_masses_by_direction_mₑ": {"at 29° from the normal to the bc plane": "over 50", "at 27° from [1−11]": "over 50", "at 14° from [111]": "over 50"}, "hole_density_of_states_mass_mₑ": 15, "effective_density_of_valence_states_at_300_K_per_cm3": 1.5e+21, "valence_top_at": "zone-boundary point k = (0, 0.5, 0.5)", "distance_to_the_next_valence_band_of_its_spin_eV": 0.12, "distance_to_the_valence_top_of_the_other_spin_eV": "over 3"}, "ground_state": {"method": "r²SCAN+U+rVV10", "program": "dft", "energy_above_hull_meV_per_atom": 45, "magnetic_order": "ferromagnetic", "kind_of_order_is_decided_in_this_method": false}, "notes_on_the_results": {"notes": ["Electrons, whose edge lies at the zone-boundary point k = (0, 0.5, 0.5): 27.4 mₑ at 8° from [110], 150 at 9° from [1−10] and 540 at 2° from the normal to the ab plane, with a harmonic mean of 67. Their density-of-states mass, that of one band with both spins which would hold as many carriers as all their valleys do, is 12.2 mₑ. At the edge's own wavevector, the next band of its spin lies 0.13 eV higher. Among the states within 0.1 eV of the edge, that vertical distance falls to about 0.07 eV. The other spin's edge lies about 0.33 eV higher.", "Holes, whose edge lies at the zone-boundary point k = (0, 0.5, 0.5): 60 mₑ at 29° from the normal to the bc plane, 110 at 27° from [1−11] and 150 at 14° from [111], with a harmonic mean of 93. Their density-of-states mass, that of one band with both spins which would hold as many carriers as all their valleys do, is 15.0 mₑ. At the edge's own wavevector, the next band of its spin lies 0.18 eV lower. Among the states within 0.1 eV of the edge, that vertical distance falls to about 0.12 eV. The other spin's edge lies about 3.25 eV lower.", "HSE06 puts the conduction bottom at Γ, so the electrons' masses may differ from these.", "HSE06 puts the valence top at Γ, so the holes' masses may differ from these.", "The gap of these bands, 2.40 eV, is well under HSE06's, 4.13, but HSE06 can overstate the gaps of such compounds, so either may be the nearer.", "The remaining notes are on the crystal's structure and ground state.", "The magnetic order is undecided, since the lowest states are too close to rank with confidence."], "on_the_method": {"known_error": "We have no test on magnets or on bands as narrow as its electrons' and holes', whose masses depend strongly on the functional and the U, and whose real carriers often hop as small polarons."}}, "run_times": {"this_property": ["r²SCAN+U+rVV10 single point with band energies, 5 runs (42 atoms, 120 k-points, spin-polarised): from 33 s (bands at 1 k-point) to 2.2 min (bands at 320 k-points) on 16 vCPUs (AMD EPYC), summing to 6.6 min.", "BoltzTraP2, band interpolation and Boltzmann transport (42 atoms, 6 bands, 147 irreducible k-points): 4 s on 4 vCPUs (AMD EPYC).", "Together these used 1.8 vCPU-hours."]}}